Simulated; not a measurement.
{"formula": "LaRuGe3", "space_group": "I4mm", "property": "phonon spectrum", "method": {"name": "harmonic phonons by finite displacements in r²SCAN", "program": "The DFT code for the forces and phonopy 4.13 for the interpolation, with our own scripts for the force constants and sums", "known_error": "In our tests on crystals that r²SCAN makes metals without moments, the entropy at 298 K was typically 2% from the measured one and at worst 13% too low (13 crystals), the highest optical frequency at Γ, without any longitudinal shift, typically 4% and at worst 14% (14), and the zone's boundary wasn't tested."}, "notes": ["The force constants are from frozen waves at 10 distinct wavevectors, on a superlattice that is at least 12 Å across.", "The electrons are smeared by 0.15 eV, which weakens any anomaly that comes from the Fermi surface.", "The sums over the modes are given whether or not the crystal survives to each temperature, and leave out anharmonicity, thermal expansion and the electrons' part.", "The k-points can move a metal's low modes far: in our tests a denser mesh raised one by half in one metal, and made a large imaginary one real in another.", "An instability that the Fermi surface causes between the calculated wavevectors could be missed, as could a weak one to a uniform strain.", "The Debye temperature is that of a Debye spectrum with the same mean frequency, and can lie far from the usual one, which rests on the sound waves.", "The dispersion's lines are in the reciprocal axes of the conventional cell, and run from Γ up to the wave that doubles the primitive cell. A point with * is interpolated, which is least sure for the lowest branches, and can make a real mode imaginary.", "Wavevectors q are in the reciprocal axes of the conventional cell."], "caution": "The crystal's structure or ground state is in some doubt; see the notes after the results.", "structure": {"cell": {"a": 4.432, "c": 10.152}, "sites": [["La", "2a", 0, 0, 0], ["Ru", "2a", 0, 0, 0.3395], ["Ge", "2a", 0, 0, 0.5732], ["Ge", "4b", 0, 0.5, 0.2393]], "relaxed_in": "r²SCAN", "starting_structure": "a calculated one from the Materials Project"}, "values": {"has_imaginary_modes": false, "highest_frequency_cm-1": 286, "optical_frequencies_at_gamma_cm-1": [100, 100, 119, 121, 121, 153, 156, 156, 205, 269, 274, 274], "frequencies_at_zone_boundary_cm-1": {"q = (1/2, 1/2, 0)": [70, 79, 83, 93, 111, 114, 126, 144, 166, 174, 207, 209, 213, 243, 281], "q = (0, 0, 1)": [71, 71, 72, 72, 100, 118, 118, 136, 152, 155, 155, 174, 275, 275, 279], "q = (1/2, 0, 1/2)": [79, 86, 92, 94, 107, 108, 118, 137, 144, 150, 171, 221, 235, 276, 277]}, "dispersion_cm-1": {"(ζ, 0, 0)": {"ζ = 0": [0, 0, 0, 100, 100, 119, 121, 121, 153, 156, 156, 205, 269, 274, 274], "ζ = 1/4*": [46, 49, 80, 100, 104, 114, 115, 136, 147, 154, 164, 199, 262, 274, 276], "ζ = 1/2": [82, 85, 89, 98, 102, 105, 124, 138, 138, 153, 172, 219, 235, 276, 277], "ζ = 3/4*": [79, 82, 83, 87, 101, 109, 123, 137, 148, 150, 162, 187, 256, 276, 283], "ζ = 1": [71, 71, 72, 72, 100, 118, 118, 136, 152, 155, 155, 174, 275, 275, 279]}, "(ζ, ζ, 0)": {"ζ = 0": [0, 0, 0, 100, 100, 119, 121, 121, 153, 156, 156, 205, 269, 274, 274], "ζ = 1/8*": [33, 35, 60, 100, 105, 114, 121, 134, 147, 149, 163, 201, 267, 270, 277], "ζ = 1/4": [57, 63, 96, 98, 106, 116, 118, 144, 147, 155, 169, 197, 256, 262, 280], "ζ = 3/8*": [67, 84, 88, 91, 103, 115, 136, 138, 159, 172, 182, 203, 236, 251, 281], "ζ = 1/2": [70, 79, 83, 93, 111, 114, 126, 144, 166, 174, 207, 209, 213, 243, 281]}, "(0, 0, ζ)": {"ζ = 0": [0, 0, 0, 100, 100, 119, 121, 121, 153, 156, 156, 205, 269, 274, 274], "ζ = 1/4*": [21, 21, 37, 98, 98, 119, 121, 121, 153, 157, 157, 201, 270, 274, 274], "ζ = 1/2": [40, 40, 72, 92, 92, 120, 120, 120, 152, 157, 157, 192, 274, 274, 274], "ζ = 3/4*": [57, 57, 83, 83, 95, 119, 119, 127, 152, 156, 156, 181, 275, 275, 277], "ζ = 1": [71, 71, 72, 72, 100, 118, 118, 136, 152, 155, 155, 174, 275, 275, 279]}}, "density_of_states": {"bin_width_cm-1": 20, "percent_of_modes": [0, 1, 2, 8, 16, 16, 10, 11, 9, 4, 4, 2, 5, 8, 5]}, "mean_frequency_cm-1": 151, "mean_frequency_by_element_cm-1": {"La": 103, "Ru": 190, "Ge": 155}, "debye_temperature_of_the_mean_frequency_K": 291, "widest_gap_cm-1": 0, "zero_point_energy_meV_per_atom": 28.2, "vibrational_free_energy_meV_per_atom": {"50 K": 28, "100 K": 23, "200 K": 2, "298 K": -30, "600 K": -172, "1000 K": -419}, "vibrational_entropy_J_per_K_mol_atoms": {"50 K": 4.0, "100 K": 12.8, "200 K": 26.7, "298 K": 35.9, "600 K": 52.9, "1000 K": 65.5}, "isochoric_heat_capacity_J_per_K_mol_atoms": {"50 K": 8.5, "100 K": 17.0, "200 K": 22.3, "298 K": 23.7, "600 K": 24.6, "1000 K": 24.8}, "isochoric_specific_heat_at_298_K_J_per_g_K": 0.259, "mean_on_site_force_constant_N_per_m": {"La": 94, "Ru": 249, "Ge": 120}, "rms_displacement_along_one_axis_at_298_K_Å": {"La": 0.082, "Ru": 0.067, "Ge": 0.088}, "rms_displacement_along_one_axis_at_0_K_Å": {"La": 0.036, "Ru": 0.033, "Ge": 0.043}, "rms_displacement_by_axis_at_298_K_Å": {"La": {"c": 0.084, "perpendicular to c": 0.082}, "Ru": {"c": 0.067, "perpendicular to c": 0.067}, "Ge": {"c": 0.082, "perpendicular to c": 0.091}}}, "ground_state": {"method": "r²SCAN", "program": "dft", "energy_above_hull_meV_per_atom": 0, "magnetic_order": "none"}, "notes_on_the_results": {"notes": ["The zone's boundary is listed only where a wave doubles the cell. The softest mode there has 100% of its kinetic energy on Ge, and moves the atoms mostly perpendicular to c. Ge moves furthest.", "The spectrum has no gap wider than 6 cm⁻¹.", "The remaining notes are on the crystal's structure and ground state.", "Learned potentials relaxed some other structures of this formula and put them higher, and DFT didn't calculate them, so one may still be lower."]}, "run_times": {"this_property": ["r²SCAN single point (5 atoms, 1,024 k-points): 18 s on 4 vCPUs (AMD EPYC).", "r²SCAN single point, 58 runs: from 14 s (5 atoms, 1,024 k-points) to 1.7 min (20 atoms, 256 k-points) on 16 vCPUs, summing to 56 min.", "phonopy, phonon spectrum and thermal properties from given force constants (5 atoms): 2 s on 4 vCPUs (AMD EPYC).", "phonopy, phonon density of states from given force constants (5 atoms): 2 s on 4 vCPUs (AMD EPYC).", "phonopy, phonon dispersion from given force constants (5 atoms): 2 s on 4 vCPUs (AMD EPYC).", "Together these used 15 vCPU-hours."]}}